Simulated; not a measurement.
{"formula": "La2TiPd3Sb4", "space_group": "P-4m2", "property": "Mössbauer parameters", "of": {"nucleus": "121Sb"}, "method": {"name": "r²SCAN", "program": "dft", "known_error": "In our tests its isomer shifts missed 16 measured ones by 0.5 mm/s on average, and its quadrupole couplings missed 83 measured ones of various elements, three of them Sb's, by 10% in the median."}, "notes": ["The parameters are for atoms at rest. Velocities are for the γ ray of 37.13 keV. The coupling is eQVzz, for the ground level's tabulated quadrupole moment Q of −543 mb (Stone, IAEA, INDC(NDS)-0833, 2021). A site's number counts its element's sites in the structure's order.", "The hyperfine field rests on the calculated magnetic order, leaves out its orbital and dipolar parts, and isn't given as a value. At Sb in Pd₂MnSb it was 15% too large (Phys. Rev. C 13, OSTI 7362589).", "The isomer shift is against InSb, from the density at the nucleus by a straight line that is fitted to the measured shifts of 16 sites. In our tests that line put InSb itself at +0.47 mm/s, and not at zero. How well it ranks similar crystals hasn't been tested.", "Spin–orbit coupling is left out, which can move the gradients at and beside Sb. In our tests it moved some heavy elements' by next to nothing, and Bi's in Bi₂Se₃ by over half.", "The gradients are those of the magnetic state, whose order, uneven filling of the orbitals or slight distortion can give a site a gradient or an asymmetry that the structure's symmetry forbids.", "Where the asymmetry is near 1, the signs and Vzz's axis say little.", "The remaining notes are on the crystal's structure and ground state.", "r²SCAN can give a metal moments that are too large, or that the real one lacks, and can choose the wrong order."], "structure": {"cell": {"a": 4.553, "c": 11.292}, "sites": [["La", "2g", 0, 0.5, 0.2548], ["Ti", "1a", 0, 0, 0], ["Pd", "1b", 0.5, 0.5, 0], ["Pd", "2g", 0, 0.5, 0.6297], ["Sb", "1c", 0.5, 0.5, 0.5], ["Sb", "1d", 0, 0, 0.5], ["Sb", "2g", 0, 0.5, 0.8622]], "relaxed_in": "r²SCAN", "starting_structure": "a calculated one from the Alexandria database"}, "values": {"sites": {"Sb1": {"isomer_shift_mm_per_s": -0.49, "quadrupole_coupling_mm_per_s": 8.99, "Vzz_1e21_V_per_m2": -20.5, "asymmetry": 0, "Vzz_axis": "along c", "contact_hyperfine_field_T": null}, "Sb2": {"isomer_shift_mm_per_s": -0.74, "quadrupole_coupling_mm_per_s": 9.62, "Vzz_1e21_V_per_m2": -21.9, "asymmetry": 0, "Vzz_axis": "along c", "contact_hyperfine_field_T": null}, "Sb3": {"isomer_shift_mm_per_s": 2.06, "quadrupole_coupling_mm_per_s": 4.51, "Vzz_1e21_V_per_m2": -10.3, "asymmetry": 0.82, "Vzz_axis": "at right angles to c", "contact_hyperfine_field_T": null}}, "mean_isomer_shift_mm_per_s": 0.72}, "ground_state": {"method": "r²SCAN", "program": "dft", "energy_above_hull_meV_per_atom": 99, "magnetic_order": "ferromagnetic"}, "notes_on_the_results": {"notes": ["At Sb1 the calculation gives a contact hyperfine field of −0.1 T, counted as positive along the crystal's net spin moment.", "At Sb2 the calculation gives a contact hyperfine field of −2.2 T, counted as positive along the crystal's net spin moment.", "At Sb3 the calculation gives a contact hyperfine field of −16.6 T, counted as positive along the crystal's net spin moment.", "By Löwdin's projections, Sb1's valence shell holds 1.64 s and 3.44 p electrons, of which the p orbital along the axis of Vzz holds 1.31 electrons, and the two across it 1.07 each on average; Sb2's valence shell holds 1.65 s and 3.41 p electrons, of which the p orbital along the axis of Vzz holds 1.30 electrons, and the two across it 1.05 each on average; Sb3's valence shell holds 1.52 s and 3.82 p electrons, of which the p orbital along the axis of Vzz holds 1.31 electrons, and the two across it 1.26 each on average. These counts move charge from anions to cations, so they compare only between sites with like neighbours, and to about 0.03 electron. In our tests such counts followed large changes of a gradient, but not always those of about 10%. In a few test crystals an s electron was worth about −19 mm/s of shift, and a p electron +1."]}, "run_times": {"this_property": ["r²SCAN single point with electric field gradients, 2 runs (10 atoms, spin-polarised): 2.2 min (784 k-points) and 3.1 min (1,620 k-points) on 16 vCPUs (Intel Xeon).", "r²SCAN single point (10 atoms, 512 k-points, spin-polarised): 97 s on 16 vCPUs (Intel Xeon).", "Together these used 1.8 vCPU-hours."]}}